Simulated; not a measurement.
{"formula": "PuRu", "space_group": "Pm-3m", "property": "orbital make-up of the electronic states", "method": {"name": "r²SCAN, with Löwdin's projections of the states", "program": "our DFT code", "known_error": "In our tests on 61 crystals, our DFT code and VASP agreed within 0.05 eV on a centre and 1 point on a share nine times in ten, but another choice of orbitals often changes a share by 10 to 60% of itself, and typically moves a centre by 0.1 eV, or by 0.3 for an early metal's d and 0.7 for a metal's p."}, "notes": ["Our DFT code projects the states on free atoms' orbitals, made orthogonal by Löwdin's method, and our own script averages over energy, so counts and shares are approximate.", "A shell's centre is the mean energy of the middle 80% of its filled states, over all its element's atoms, and its marks are the means around their 10% and 90% points. Its count includes its share of the bonds, so a formally empty shell has one too.", "Energies are from the Fermi level, and states are counted down to −12 eV, or −17 for Pu 6d. A shell may have gaps between its marks, so its centre is a mean and needn't be a level. Weight in a distant band can pull a mark far out, and the centre too.", "In reality the 5f states of Pu are much changed by spin–orbit coupling and by correlation, which are left out, so their figures are only a rough guide.", "Densities of states are of both spins, and are converged to about 5%, except beside narrow peaks and in dips. Those at the Fermi level are averaged over about 0.1 eV, so beside a steep edge they take in its tail.", "The rest of the states lies in shells that aren't named, such as most elements' outer s, or in no orbital, as between the atoms. Most metals' empty p shells aren't projected on, so their neighbours' counts and shares take in part of that weight.", "The d shell of Pu is wide enough to take in part of the neighbours' states, so its weight in the filled states and at the Fermi level can be too high.", "The remaining notes are on the crystal's structure and ground state.", "A partly filled 5f shell has several states in r²SCAN, and a calculation can end in one that is up to 0.1 eV per atom above the lowest, with another gap and another ranking of the magnetic orders. In our tests, r²SCAN's volumes for metals with moments on plutonium ran from 6% too small to 10% too large.", "The ground state's moments on plutonium are the spins alone, without the orbital moments that spin–orbit coupling brings. The real moments on plutonium, and their order, may be quite different, and in many such metals they vanish.", "DFT can miss strong correlation in the 5f bands of plutonium, so the real states at the Fermi level may be quite different.", "The magnetic orders were compared without spin–orbit coupling, which is strong on Ru, and can change which is lowest.", "r²SCAN can give a metal moments that are too large, or that the real one lacks, and can choose the wrong order."], "structure": {"cell": {"a": 3.397}, "sites": [["Pu", "1a", 0, 0, 0], ["Ru", "1b", 0.5, 0.5, 0.5]], "relaxed_in": "r²SCAN", "starting_structure": "a measured one from the Crystallography Open Database"}, "values": {"filled_shells": {"Pu 6d": {"electrons_per_atom": 2.4, "centre_eV": -2.63, "lower_mark_eV": -4.0, "upper_mark_eV": -0.7}, "Pu 5f": {"electrons_per_atom": 5.2, "centre_eV": -1.4, "lower_mark_eV": -2.5, "upper_mark_eV": -0.3}, "Ru 4d": {"electrons_per_atom": 7.2, "centre_eV": -2.39, "lower_mark_eV": -3.7, "upper_mark_eV": -1.0}}, "states_at_the_fermi_level_per_eV_per_atom": 1.53, "mean_states_per_eV_per_atom_in_ranges_from_the_fermi_level": {"−1.5 to 0 eV": 1.64, "−0.3 to 0 eV": 1.13, "0 to 0.3 eV": 2.02, "0 to 1.5 eV": 1.31}, "shares_at_the_fermi_level_percent": {"Pu 5f": 68, "Ru 4d": 19, "Pu 6d": 10, "the rest": 3}, "states_at_the_fermi_level_per_eV_per_atom_of_its_element": {"Pu 6d": 0.3, "Pu 5f": 2.08, "Ru 4d": 0.58}}, "ground_state": {"method": "r²SCAN", "program": "our DFT code", "energy_above_hull_meV_per_atom": 25, "magnetic_order": "ferrimagnetic"}, "notes_on_the_results": {"notes": ["Within 1.5 eV of the Fermi level the density of states, per eV and atom and averaged over about 0.1 eV, is highest (3.46) at the lower end of that range. Within 1.5 eV of the Fermi level it is lowest (0.64) at +0.95 eV."]}, "run_times": {"this_property": ["Our DFT code, r²SCAN single point with density of states (2 atoms, 11×11×11 k-mesh, 19×19×19 k-mesh for the density of states, spin-polarised): 15 s on 4 vCPUs (AMD EPYC)."]}}